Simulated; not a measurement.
{"formula": "FeAlGe", "space_group": "I4mm", "property": "relaxed structure and formation energy", "method": {"name": "r²SCAN", "program": "dft", "known_error": "On magnetic metals in our tests, it missed measured formation enthalpies by 0.08 eV per atom and volumes by 2% on average. Its competing phases and elements may have used any of our builds. Put on one zero, their energies agreed within 0.13 meV per atom in nine of ten, but about one magnetic run in fifty ended in another state."}, "notes": ["A learned potential took the relaxation's first steps, and DFT finished it. No distortion of lower symmetry was looked for, except any that an order of spins or orbitals brings, so the crystal may be unstable against one.", "The hull is built from a list of measured and predicted phases of these elements, in the same method. Most of those were relaxed by a learned potential and then loosely by DFT, which in a few left the potential's cell as it was.", "In our tests the cohesive energies of 22 transition metals missed by 0.4 eV per atom on average, and a compound carries its elements' errors in proportion.", "The states at the Fermi level are averaged over about 0.1 eV.", "The formation energy is relative to ferromagnetic bcc Fe, fcc Al and diamond Ge.", "r²SCAN puts the magnetic metals Cr, Fe and Co too low in energy beside many of their compounds, so one that has been made can seem unstable, most of all where that element is among its competing phases. In our tests, the formation energies of CoSb, Co₂P, Zr₂Co, HfCo₂, FeGe, FeSi and Cr₃Si lay about 0.1 to 0.2 eV per atom above measured ones, but those of Pt's alloys with Cr or Fe (CrPt₃, FePt, FePt₃ and Fe₃Pt) lay about as far below.", "r²SCAN can give a metal moments that are too large, or that the real one lacks, and can choose the wrong order."], "structure": {"cell": {"a": 3.164, "c": 7.848}, "sites": [["Fe", "2a", 0, 0, 0], ["Al", "2a", 0, 0, 0.3346], ["Ge", "2a", 0, 0, 0.6525]], "relaxed_in": "r²SCAN", "before_relaxation": {"source": "a calculated one from the Alexandria database", "space_group": "I4mm", "cell": {"a": 3.179, "c": 7.896}, "sites": [["Fe", "2a", 0, 0, 0], ["Al", "2a", 0, 0, 0.3347], ["Ge", "2a", 0, 0, 0.6541]]}}, "values": {"formation_energy_eV_per_atom": -0.04, "energy_above_hull_meV_per_atom": 122, "cohesive_energy_eV_per_atom": 4.09, "band_gap_eV": 0.0, "states_at_fermi_level_per_eV_per_atom": 0.23, "unenhanced_sommerfeld_coefficient_mJ_per_K2_per_mol_of_atoms": 0.54, "density_g_per_cm3": 6.57, "volume_Å3_per_atom": 13.1, "magnetic_order": "antiferromagnetic", "kind_of_order_is_decided_in_this_method": true, "net_moment_μB_per_formula_unit": 0.0, "dimensions_of_bonding": 3, "is_polar": true, "nearest_neighbours_Å": {"Al–Ge": 2.5, "Fe–Ge": 2.54}, "neighbours": {"Fe": "5 Ge (4 at 2.54 and 1 at 2.73 Å) and 5 Al (4 at 2.59 and 1 at 2.63 Å)", "Al": "5 Ge (1 at 2.50 and 4 at 2.65 Å) and 5 Fe (4 at 2.59 and 1 at 2.63 Å)", "Ge": "5 Al (1 at 2.50 and 4 at 2.65 Å) and 5 Fe (4 at 2.54 and 1 at 2.73 Å)"}, "shortest_distances_of_other_pairs_Å": {"Fe–Fe": 3.16, "Al–Al": 3.16, "Ge–Ge": 3.16}, "lowest_mixture_of_other_formulas": [{"formula": "Fe3Al4", "space_group": "C2/m", "share_of_atoms": 0.467, "formation_energy_eV_per_atom": -0.251, "structure_is_by_analogy": true}, {"formula": "Ge", "share_of_atoms": 0.333}, {"formula": "Fe2Al", "space_group": "P-3m1", "share_of_atoms": 0.2, "formation_energy_eV_per_atom": -0.227, "structure_is_from": "Alexandria"}], "energy_above_that_mixture_meV_per_atom": 122}, "notes_on_the_results": {"notes": ["Another structure of this formula, one built by analogy with a form of MnAlGe, in space group P4/nmm, lies 57 meV per atom below the crystal. That structure has a formation energy of −0.098 eV per atom and 14.6 Å³ per atom, and is listed with 6 atoms in its primitive cell. On its own mesh of k-points, that structure's gap is zero in r²SCAN."]}, "run_times": {"relaxation_and_ground_state": ["The learned potential PET-OMat, first guess at the structure, which DFT may not use (3 atoms): 8 s on 4 vCPUs (Intel Xeon).", "r²SCAN single point, 16 runs: from 4 s (3 atoms, 864 k-points, spin-polarised, light settings) to 26 s (6 atoms, 512 k-points, spin-polarised, light settings) on 4 vCPUs, summing to 3.0 min.", "r²SCAN relaxation, 4 runs (spin-polarised): from 8 s (3 atoms, 972 k-points, 5 steps) to 48 s (3 atoms, 5,400 k-points, 4 steps) on 4 vCPUs (Intel Xeon), summing to 88 s.", "r²SCAN single point with band energies (6 atoms, 2,700 k-points, bands at 256 k-points, spin-polarised): 30 s on 4 vCPUs (Intel Xeon 6975P-C).", "Together these used 21 vCPU-minutes."]}}